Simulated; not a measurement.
{"formula": "ZnInGaO4", "space_group": "R3m", "property": "point defect", "of": {"defect": "Y on Ga's site"}, "method": {"name": "DD-RSH-CAM supercell at one k-point, with the atoms relaxed from where r²SCAN left them after a search in PBEsol, and corrected for its size, with r²SCAN's changes of energy in a larger supercell of 175 atoms", "program": "VASP 6.6.1, with our DFT code for the band gap and the permittivities, and pydefect 0.10.1 for the correction", "known_error": "This sort of defect wasn't checked systematically, but donors' levels deeper than 0.1 eV were 0.4 eV from measured ones on average, and anion vacancies' 0.2 eV; those tests had no larger supercell and no relaxation in the hybrid. This method failed a later check on impurities of many sorts, though it would have passed without the cases in Ge. It missed 6 of 24 measured levels, and we allowed at most a fifth. With each missed one put at a band edge, it was off by 19% of the gap on average, and a guess of mid-gap by 28%. That leaves out 82 more, which it hadn't settled or hadn't been run for. Of the 17 in hosts other than Ge it missed 3, and was off by 14%, against that guess's 25%."}, "notes": ["Charges from +2 to −2 were calculated, in a supercell of 63 atoms whose images lie 9.9 Å apart. There, at one mean-value k-point, away from Γ, VASP relaxed 21 defect structures with PBEsol, and then, with r²SCAN, the best at each charge that the defect held. A relaxation stops, often at its first step in the second functional, once it is predicted to gain under 4 meV more in the first or 8 meV in the second, and that gain is counted. One that runs out of steps may have up to 50 meV left. The size correction (after Kumagai and Oba) uses a static permittivity of 9.4 to 13.0 by axis.", "An electron that might trap itself beside it wasn't sought. This Y has no valence electron left to give once the defect's charge is 0, so at +2 the further holes are on the host's atoms. Only the nearest neighbours are listed, so longer bonds may be left out.", "In our tests on nine oxides of Zn, Cd or main-group metals, DD-RSH-CAM's gap was always wider than the measured one, by 0.7 eV on average. So this gap may be too wide, and levels may lie nearer one edge or both than is given.", "The remaining notes are on the crystal's structure and ground state.", "The gap of an oxide of Zn, Cd, In or tetravalent Sn in r²SCAN is often half the real one."], "caution": "Some of these results are doubtful; see the notes after them.", "values": {"host_band_gap_eV": 4.47, "stable_charges": null, "transition_levels": [{"charges": "+2/+1", "above_valence_band_eV": null, "below_conduction_band_eV": null}, {"charges": "+1/0", "above_valence_band_eV": null, "below_conduction_band_eV": null}]}, "structure": {"cell": {"a": 3.311, "c": 25.764}, "sites": [["Zn", "3a", 0, 0, 0], ["In", "3a", 0, 0, 0.2157], ["Ga", "3a", 0, 0, 0.4316], ["O", "3a", 0, 0, 0.0977], ["O", "3a", 0, 0, 0.3553], ["O", "3a", 0, 0, 0.5074], ["O", "3a", 0, 0, 0.9235]], "relaxed_in": "r²SCAN", "starting_structure": "a calculated one from the Materials Project"}, "ground_state": {"method": "r²SCAN", "program": "our DFT code", "energy_above_hull_meV_per_atom": 22, "magnetic_order": "none"}, "notes_on_the_results": {"notes": ["VASP then relaxed the perfect cell and three of the defect's structures in DD-RSH-CAM, on the same lattice. The perfect cell's atoms moved by up to 0.02 Å, which gained 0.05 eV, and the defect's structures were given the same moves beforehand. The valence-band top is the perfect cell's highest level, moved by r²SCAN's step from its k-point to the true top. The gap of 4.47 eV is DD-RSH-CAM's by our DFT code on r²SCAN's structure, plus the 0.05 eV by which relaxing widened it at the cell's k-point. DD-RSH-CAM's share of exact exchange falls from 100% at short range to 24% at long range, which is the inverse of the crystal's electronic permittivity, and is half way between at 0.3 Å.", "The study in r²SCAN has these doubts. A hole traps itself beside it by 0.26 eV, and in the perfect crystal by perhaps 0.25 eV, so the defect hardly binds it, and the energy and levels at a charge of +1 aren't counted. The hybrid started only from its structures, so a level beside a charge of +1 isn't settled here either.", "With r²SCAN, VASP also relaxed the states that are stable or nearly so in a larger supercell, of 175 atoms whose images lie 12.8 Å apart, and corrected them likewise. That changed their energies by −0.05 eV at +1 and −0.13 eV at 0. DD-RSH-CAM wasn't run in that cell, and its energies at those charges are given the same changes.", "As the Fermi level rises through the gap, the defect's charge seems to go from +2 to +1, then 0. (+2/+1) isn't settled, and came out 0.23 eV above the valence-band top and 4.24 eV below the conduction-band bottom. (+1/0) isn't settled, and came out 0.91 eV above the valence-band top and 3.56 eV below the conduction-band bottom. No negative state was found to be stable in the gap.", "Counting from the valence-band top, the study from r²SCAN's energies, in HSE06's gap of 3.0 eV, has (+1/0) at 0.26 eV. That puts (+1/0) 2.75 eV below HSE06's conduction-band bottom. That study's energy at a charge of +1 isn't plain r²SCAN's, whose self-interaction tends to spread a carrier. The trapped hole's energy is taken from its orbital, as calculated in the same structure without that carrier. Not all of that study's levels are settled.", "At a charge of 0, it has 5 O at 2.10 to 2.18 Å, where Ga had 5 O at 1.91 to 1.96 Å. At a charge of +1, with one unpaired electron and 72% of the atoms' spin on one O, it has 5 O at 2.10 to 2.22 Å, where Ga had 5 O at 1.91 to 1.96 Å. At a charge of +2, it has 5 O at 2.03 to 2.22 Å, where Ga had 5 O at 1.91 to 1.96 Å, and lies 0.5 Å off the site, and one O atom has moved 1.2 Å off its site, and two O have formed a bond of 1.45 Å.", "The defect's own relaxation in DD-RSH-CAM gained 0.12 eV at +2, 0.41 eV at +1 and 0.04 eV at 0.", "The following capture's numbers are only for information, and aren't settled, since its level isn't. At a charge of +1 the defect can capture an electron from the conduction-band bottom, which frees 3.56 eV. The atoms then move, by 2.9 amu^½ Å in mass-weighted distance, and give 1.14 eV to phonons, so the emission peaks at 2.42 eV. Of that relaxation, 0.27 eV is the correction for the cell's size, mostly for the ions' polarisation beyond it. The motion and its forces are only those within the cell. By the forces that set off that motion, the phonons' mean energy is 46 meV, and so the Huang–Rhys factor is 25. That makes the band 0.54 eV wide at half its height in the cold, and 0.64 eV at 300 K. The two states' parabolas cross 1.3 eV up, which is the classical barrier to capture without light. Any error in DD-RSH-CAM's gap passes into these energies.", "That near the valence-band top, and at so high a charge, (+2/+1) may not lie in the gap at all, given the error of the correction for the cell's size.", "The functionals r²SCAN and HSE06 agree that this defect stays neutral, with no donor or acceptor level. Further charges may be stable in HSE06. The defect has no settled list of charges in DD-RSH-CAM. No level has a value in two of them. These results aren't independent: each hybrid starts from r²SCAN's structures and spins and tries no other charge, and r²SCAN takes HSE06's band edges.", "Across a series of dopants on Ga's site in this crystal, r²SCAN and HSE06 agree on the trend of the levels that both give as values. Among 9 dopants, 36 pairs of those levels have the same charges and lie at least 5% of the gap apart in some functional, and both put 36 of these pairs in the same order. That leaves out any level that one of them doesn't settle, on which they may agree less. On whether a dopant can turn positive, negative, both or neither anywhere in the gap, they agree for 14 of the 14 whose stable charges both give. DD-RSH-CAM has too few of those levels to be compared."]}, "run_times": {"this_property": ["Our DFT code, r²SCAN DFPT permittivity and Born charges with their ground state (7 atoms, 256 k-points, further k-points of its own for the field's response): 12 s on 16 vCPUs (AMD EPYC).", "Our DFT code, RPA@r²SCAN dielectric matrix at one q-point with its ground state (7 atoms, 16 k-points, 732 empty bands, 150 eV screening cutoff): 9 s on 4 vCPUs (AMD EPYC).", "Our DFT code, DD-RSH-CAM single point (7 atoms, 121 k-points): 15 s on 16 vCPUs (AMD EPYC).", "Our DFT code, DD-RSH-CAM's screened stand-in single point with band energies (7 atoms, 121 k-points, bands at 3 k-points): 36 s on 16 vCPUs (AMD EPYC).", "Our DFT code, r²SCAN single point (7 atoms, 121 k-points): 4 s on 4 vCPUs (AMD EPYC).", "Our DFT code, HSE06 single point with band energies (7 atoms, 121 k-points, bands at 3 k-points): 31 s on 16 vCPUs (AMD EPYC).", "Our DFT code, r²SCAN single point with band energies (7 atoms, 432 k-points, bands at 4 k-points): 5 s on 4 vCPUs (AMD EPYC).", "Our DFT code, r²SCAN DFPT Γ-point phonons, permittivity and Born charges with their ground state (7 atoms, 256 k-points, further k-points of its own for the field's response): 15 s on 16 vCPUs (AMD EPYC).", "pydefect, finite-size charge corrections, 27 runs: 1 to 5 s each on 4 vCPUs (AMD EPYC), summing to 62 s.", "Its runs, timed or not, include those on the perfect crystal, and the semilocal search for the defect's structures."]}}